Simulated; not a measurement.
{"formula": "La3Rh4In7", "space_group": "C2/m", "property": "electric field gradients and quadrupole couplings", "method": {"name": "r²SCAN", "program": "dft", "known_error": "In our tests on 74 crystals, 83 quadrupole couplings of various elements lay typically 10% from the measured ones, and within 25% four times in five, though small ones can be far off."}, "notes": ["The gradients are for atoms at rest. Vzz is the tensor's principal value of largest size. A coupling is the size of eQVzz/h, for the isotope's tabulated quadrupole moment Q (Stone, IAEA, INDC(NDS)-0833, 2021). A site's number counts its element's sites in the structure's order.", "Spin–orbit coupling is left out, which can move the gradients at and beside In. In our tests it moved some heavy elements' by next to nothing, and Bi's in Bi₂Se₃ by over half."], "caution": "Some of these results are doubtful; see the notes after them.", "structure": {"cell": {"a": 16.508, "b": 4.506, "c": 10.056, "beta": 121.94}, "sites": [["La", "2a", 0, 0, 0], ["La", "4i", 0.3082, 0, 0.2955], ["Rh", "4i", 0.1108, 0, 0.8385], ["Rh", "4i", 0.3317, 0, 0.7177], ["In", "2c", 0, 0, 0.5], ["In", "4i", 0.1616, 0, 0.4283], ["In", "4i", 0.3167, 0, 0.9727], ["In", "4i", 0.4925, 0, 0.7141]], "relaxed_in": "r²SCAN", "starting_structure": "a calculated one from the Alexandria database"}, "values": {"sites": {"La1": {"Vzz_1e21_V_per_m2": -5.22, "asymmetry": 0.81, "isotope": "139La", "quadrupole_coupling_size_MHz": 26.0, "highest_NQR_line_MHz": 5.19}, "La2": {"Vzz_1e21_V_per_m2": 10.0, "asymmetry": 0.6, "isotope": "139La", "quadrupole_coupling_size_MHz": 50.0, "highest_NQR_line_MHz": 10.3}, "Rh1": {"Vzz_1e21_V_per_m2": 11.0, "asymmetry": 0.34}, "Rh2": {"Vzz_1e21_V_per_m2": -5.0, "asymmetry": 0.03}, "In1": {"Vzz_1e21_V_per_m2": -10.4, "asymmetry": 0.13, "Vzz_axis": "at 26° to its shortest bond (to Rh)", "isotope": "115In", "quadrupole_coupling_size_MHz": 194, "highest_NQR_line_MHz": 32.2}, "In2": {"Vzz_1e21_V_per_m2": 13.4, "asymmetry": 0.35, "Vzz_axis": "at 82° to its shortest bond (to Rh)", "isotope": "115In", "quadrupole_coupling_size_MHz": 250, "highest_NQR_line_MHz": 41.2}, "In3": {"Vzz_1e21_V_per_m2": 9.87, "asymmetry": 0.67, "Vzz_axis": "towards a neighbouring Rh", "isotope": "115In", "quadrupole_coupling_size_MHz": 184, "highest_NQR_line_MHz": 29.6}, "In4": {"Vzz_1e21_V_per_m2": 10.9, "asymmetry": 0.98, "isotope": "115In", "quadrupole_coupling_size_MHz": 204, "highest_NQR_line_MHz": 31.2}}}, "ground_state": {"method": "r²SCAN", "program": "dft", "energy_above_hull_meV_per_atom": 58, "magnetic_order": "none"}, "notes_on_the_results": {"notes": ["By Löwdin's projections, In1's p orbital along the axis of Vzz holds 0.80 electrons, and the two across it 0.67 each on average; In2's p orbital along the axis of Vzz holds 0.57 electrons, and the two across it 0.73 each on average; In4's p orbital along the axis of Vzz holds 0.65 electrons, and the two across it 0.72 each on average. These counts move charge from anions to cations, so they compare only between sites with like neighbours, and to about 0.03 electron. In our tests an imbalance of under 0.2 electron followed the gradient poorly.", "At La1, La2, Rh1 and Rh2, a coarser mesh of k-points may change the gradient by up to a quarter, or by 0.04 × 10²¹ V/m² where it is small.", "Where the asymmetry is near 1, Vzz's sign and axis say little."]}, "run_times": {"this_property": ["r²SCAN single point with electric field gradients, 2 runs (14 atoms): 15 s (288 k-points) and 26 s (675 k-points) on 16 vCPUs (AMD EPYC).", "r²SCAN single point (14 atoms, 288 k-points): 24 s on 16 vCPUs (AMD EPYC).", "Together these used 17 vCPU-minutes."]}}